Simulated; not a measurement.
{"formula": "La4AuPTe2", "space_group": "P2/m", "property": "Bader charges", "method": {"name": "r²SCAN+rVV10, with Bader's analysis of the density", "program": "our DFT code", "known_error": "In our tests on over 100 crystals, our DFT code's and VASP's mean charges of an element differed by 0.01 e in the median, and by about 0.3 e at most, in perchlorates, where our DFT code's match a calculation with all the electrons."}, "notes": ["Sites are numbered by element in the order of the structure's list, and are given only where an element's atoms differ by 0.05 e or more.", "A Bader charge is not an oxidation state: in a salt it's usually smaller, and in an alloy it also counts how the atoms share the space.", "Our own script averages the atoms' charges, and gives any maximum of the density on a bond between two like atoms of a non-metal or metalloid to those atoms.", "Electrons between the atoms, as in an electride, count as an atom's unless the density has a maximum there.", "The values leave out spin–orbit coupling."], "structure": {"cell": {"a": 7.748, "b": 4.364, "c": 7.803, "beta": 108.87}, "sites": [["La", "2m", 0.2696, 0, 0.7754], ["La", "2n", 0.2478, 0.5, 0.2262], ["Au", "1a", 0, 0, 0], ["P", "1e", 0.5, 0.5, 0], ["Te", "1f", 0, 0.5, 0.5], ["Te", "1g", 0.5, 0, 0.5]], "relaxed_in": "r²SCAN+rVV10", "starting_structure": "a calculated one from the Alexandria database"}, "values": {"mean_charges_e": {"La": 1.57, "Au": -1.71, "P": -1.87, "Te": -1.35}, "charges_of_unlike_sites_e": {"La1": 1.6, "La2": 1.54}, "mean_basin_volumes_Å3": {"La": 23.8, "Au": 37.3, "P": 33.5, "Te": 41.9}}, "ground_state": {"method": "r²SCAN+rVV10", "program": "our DFT code", "energy_above_hull_meV_per_atom": 62, "magnetic_order": "none"}, "run_times": {"this_property": ["Our DFT code, r²SCAN+rVV10 single point with Bader charges (8 atoms, 384 k-points): 20 s on 16 vCPUs (AMD EPYC)."]}}